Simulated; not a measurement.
{"formula": "C10H4I2O3", "space_group": "P-1", "property": "relaxed structure and formation energy", "method": {"name": "r²SCAN+rVV10", "program": "dft", "known_error": "On molecular and organic crystals with hydrogen in our tests, none with a Hubbard U, it put 14 formation energies 0.1 eV per atom below their measured enthalpies, and made volumes 5% too small, on average. Its competing phases and elements may have used any of our builds. Put on one zero, their energies agreed within 0.13 meV per atom in nine of ten, but about one magnetic run in fifty ended in another state."}, "notes": ["The values with spin–orbit coupling rest on a further run, with no atom moved. All the others leave it out.", "The hull is built from a list of measured and predicted phases of these elements, in the same method. Most of those were relaxed by a learned potential and then loosely by DFT, which in a few left the potential's cell as it was.", "The formation energy leaves out zero-point energy, which matters with so much hydrogen.", "The cohesive energy is relative to free atoms, and not to free molecules.", "An organic compound can lie far above the hull and still keep, since its bonds change only over high barriers.", "The groups are judged by their atoms' distances, and leave out bonds to metals.", "A label such as C1 counts that element's sites, in the structure's order.", "The formation energy is relative to graphite, H₂ molecules, O₂ molecules and solid I₂.", "Our list of phases has no other structure of this formula, so none was compared.", "In a crystal of molecules, the gap in r²SCAN+rVV10 was typically 35 to 45% narrower than by G₀W₀ in our tests."], "values": {"formation_energy_eV_per_atom": -0.118, "energy_above_hull_meV_per_atom": 328, "cohesive_energy_eV_per_atom": 5.27, "band_gap_eV": 2.27, "gap_is_direct": false, "least_direct_gap_eV": 2.34, "density_g_per_cm3": 2.83, "volume_Å3_per_atom": 13.17, "magnetic_order": "none", "formation_energy_with_spin_orbit_eV_per_atom": -0.116, "band_gap_with_spin_orbit_eV": 2.19, "least_direct_gap_with_spin_orbit_eV": 2.26, "covalent_groups_of_non_metals_per_formula_unit": {"C10H4I2O3": 1}, "dimensions_of_bonding": 0, "is_polar": false, "nearest_neighbours_Å": {"C–H": 1.08, "C–O": 1.22, "C–C": 1.36, "C–I": 2.08}, "neighbours": {"C1 and C3": "1 H at 1.09 to 1.10 Å, 1 O at 1.22 to 1.33 Å and 1 C at 1.36 to 1.46 Å (O–C–C 124 to 125°)", "C2 and C6": "3 C at 1.36 to 1.47 Å", "C4 and C5": "1 O at 1.23 to 1.37 Å and 2 C at 1.40 to 1.47 Å", "C7 and C10": "2 C at 1.38 to 1.40 Å (119 to 121° apart) and 1 I at 2.08 to 2.10 Å", "C8 and C9": "1 H at 1.08 to 1.09 Å and 2 C at 1.38 to 1.40 Å (C–C–C 120°)", "H1, H2, H3 and H4": "1 C at 1.08 to 1.10 Å", "O1": "2 C at 1.33 and 1.37 Å (119° apart)", "O2 and O3": "1 C at 1.22 to 1.23 Å", "I1 and I2": "1 C at 2.08 to 2.10 Å"}, "lowest_mixture_of_other_formulas": [{"formula": "C", "share_of_atoms": 0.5}, {"formula": "H2O", "space_group": "R-3", "share_of_atoms": 0.316, "formation_energy_eV_per_atom": -1.067, "structure_is_from": "the Materials Project"}, {"formula": "I2", "share_of_atoms": 0.105}, {"formula": "CO2", "space_group": "Pa-3", "share_of_atoms": 0.079, "formation_energy_eV_per_atom": -1.384, "structure_is_from": "the Materials Project"}], "energy_above_that_mixture_meV_per_atom": 328}, "measured": ["Measured at 100 K: a = 7.290 Å, b = 8.779 Å, c = 9.767 Å, α = 63.82°, β = 75.44° and γ = 68.05° (Ishikawa, Acta Crystallographica E, 2014; COD 2239325). The relaxed volume is 3.3% smaller. In the measured cell, the relaxed fractional coordinates put every atom but H within 0.05 Å of its measured place, and every H within 0.20 Å. A measured place of H is often rough, above all where it was found with X-rays, which hardly see H and put it too near the atom that it is bonded to.", "Measured: volume 13.62 Å³/atom (100 K, diffraction)."], "structure": {"cell": {"a": 7.116, "b": 8.68, "c": 9.678, "alpha": 64.24, "beta": 76.49, "gamma": 69.02}, "sites": [["C", "2i", 0.0087, 0.2919, 0.3738], ["C", "2i", 0.0175, 0.5374, 0.7315], ["C", "2i", 0.1032, 0.4966, 0.1192], ["C", "2i", 0.1575, 0.3882, 0.6941], ["C", "2i", 0.2169, 0.622, 0.4376], ["C", "2i", 0.258, 0.4416, 0.5361], ["C", "2i", 0.3091, 0.6748, 0.2869], ["C", "2i", 0.3923, 0.3121, 0.4826], ["C", "2i", 0.4417, 0.5449, 0.2344], ["C", "2i", 0.4806, 0.3643, 0.3328], ["H", "2i", 0.1116, 0.1765, 0.3512], ["H", "2i", 0.0855, 0.6396, 0.0477], ["H", "2i", 0.4218, 0.1732, 0.5612], ["H", "2i", 0.4839, 0.4158, 0.8818], ["O", "2i", 0.0852, 0.7535, 0.4847], ["O", "2i", 0.1894, 0.2309, 0.784], ["O", "2i", 0.2151, 0.3799, 0.0745], ["I", "2i", 0.2537, 0.9435, 0.1416], ["I", "2i", 0.3311, 0.8324, 0.7495]], "relaxed_in": "r²SCAN+rVV10", "before_relaxation": {"source": "a measured one from the Crystallography Open Database", "space_group": "P-1", "cell": {"a": 7.29, "b": 8.779, "c": 9.767, "alpha": 63.82, "beta": 75.44, "gamma": 68.05}, "sites": [["C", "2i", 0.0076, 0.2949, 0.373], ["C", "2i", 0.0156, 0.5371, 0.7313], ["C", "2i", 0.1073, 0.4944, 0.1196], ["C", "2i", 0.1568, 0.3859, 0.6949], ["C", "2i", 0.2191, 0.62, 0.4392], ["C", "2i", 0.2575, 0.4413, 0.5375], ["C", "2i", 0.3124, 0.6729, 0.2902], ["C", "2i", 0.3947, 0.3101, 0.4834], ["C", "2i", 0.446, 0.5429, 0.237], ["C", "2i", 0.4843, 0.3613, 0.3355], ["H", "2i", 0.1002, 0.202, 0.3435], ["H", "2i", 0.0995, 0.6144, 0.0536], ["H", "2i", 0.4244, 0.1876, 0.5491], ["H", "2i", 0.4896, 0.4234, 0.8646], ["O", "2i", 0.0879, 0.7531, 0.4853], ["O", "2i", 0.1844, 0.2311, 0.7841], ["O", "2i", 0.2172, 0.3795, 0.0749], ["I", "2i", 0.2591, 0.9398, 0.1451], ["I", "2i", 0.3279, 0.8337, 0.7469]]}}, "notes_on_the_results": {"notes": ["DFT reaches this structure both by itself and after a learned potential has taken the relaxation's first steps. No distortion of lower symmetry was looked for, except any that an order of spins or orbitals brings, so the crystal may be unstable against one.", "The strongest bonds, judged by their lengths, form separate C₁₀H₄O₃I₂ groups, and the shortest contact between those is H–O at 2.34 Å. Between atoms other than H it is C–O at 2.88 Å.", "No moments survive from a start with parallel spins.", "The band gap is indirect, from a point near k = (−0.06, 0.4, 0.19) to a point near k = (0.52, 0.33, −0.01). The least direct gap lies at a point near k = (0.57, 0.4, 0.04). Here k is in the reciprocal axes of the conventional cell."]}, "run_times": {"relaxation_and_ground_state": ["The learned potential PET-MAD, first guess at the structure, which DFT may not use (38 atoms): 31 s on 4 vCPUs (AMD EPYC).", "r²SCAN+rVV10 single point, 3 runs (38 atoms): from 9 s (3×3×3 k-mesh, spin-polarised) to 12 s (18 k-points) on 16 vCPUs, summing to 32 s.", "r²SCAN+rVV10 relaxation, 4 runs (38 atoms): from 7 s (24 k-points, 2 steps) to 28 s (3×3×3 k-mesh, 14 steps) on 16 vCPUs (AMD EPYC), summing to 58 s.", "r²SCAN+rVV10 single point with band energies, 3 runs (38 atoms, 24 k-points): from 7 s (bands at 30 k-points) to 20 s (bands at 93 k-points) on 16 vCPUs (AMD EPYC), summing to 41 s.", "r²SCAN+rVV10+SOC single point with band energies (38 atoms, 18 k-points, bands at 15 k-points): 40 s on 16 vCPUs (Intel Xeon).", "Together these used 48 vCPU-minutes."]}}